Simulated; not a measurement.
{"material": "amorphous Ge₄₂Si₁₄Te₂₇Se₁₇", "family": "selector and phase-change alloys", "design": {"base": "Ge", "second": "Si", "second_percent": 14, "third": "Se", "third_percent": 17, "fourth": "Te", "fourth_percent": 27}, "nominal_atomic_percent": {"Ge": 42.0, "Se": 17.0, "Si": 14.0, "Te": 27.0}, "method": "One cell of this glass, which learned potentials quenched from the melt and DFT then relaxed. One cell's values scatter about the glass's. The melts were cooled under a load, which was chosen to bring six trial glasses near their measured densities. So fast a quench leaves more disorder than a real glass has, and the composition may really crystallise or unmix. VASP then calculated the cells in r²SCAN+rVV10 at one k-point, without spin. A cell counts as relaxed if no force is over 0.15 eV/Å. A learned potential proposes how the ions follow a strain or a field, and directions in which it slides are pinned. That can leave one cell's modulus a fifth too high. The moduli are Voigt's averages, an upper bound. Neighbours are counted within 0.4 Å of the sum of their covalent radii but not across four-membered rings, and their means are over the atoms. The mean bond length averages each kind of bond's median. The formation energy is from the elements' crystals and molecules, whose runs had their own cutoff and k-meshes, with no correction. The electrons' responses are plain r²SCAN's. The spectrum is of independent electrons on a finer mesh, with the empty bands raised by HSE06's shift. Tauc's line is fitted where α is 100,000 to 400,000 per cm. The index is at 1550 nm, from that spectrum alone. The index leaves out the defects' absorption, below the Tauc gap or under 0.25 eV in r²SCAN. A nearly gapless cell's index can be a fifth from the others'.", "check_against_measurements": {"summary": "Against measurements on chalcogenide films and glasses, this method's mean error, and its root-mean-square error in a change, were: density 3% low and 4% (32 cases, and 1 with no value); Young's modulus 14% low and 20% (32 cases); index 7% high and 11% (18 cases); dielectric constant κ 4% high and 24% (8 cases, and 2 with no value); Tauc gap 22% low and 29% (27 cases). Over amorphous materials of all sorts, they were 1% high and 2% for 50 bond lengths, and 1% high and 13% for 53 coordination numbers. Between like materials the Tauc gap did no better than predicting no change. There were too few cases to judge dielectric constant κ. No formation energy or thermal conductivity was compared.", "properties": {"density": {"bar": "met", "least_change_taken_as_resolved": "10%"}, "Young's modulus": {"bar": "missed, with an error in a change of 20%, against a bar of 13% and 44% for predicting no change", "least_change_taken_as_resolved": "22%"}, "refractive index": {"bar": "missed, with an error in a change of 11%, against a bar of 3.5% and 22% for predicting no change", "least_change_taken_as_resolved": "13%"}, "mean bond length": {"bar": "missed, with an error in a change of 2.7% among films, against a bar of 2% and 22% for predicting no change", "least_change_taken_as_resolved": "4%"}, "mean coordination number": {"bar": "missed, with an error in a change of 13% (15% among films), against a bar of 10% and 69% for predicting no change", "least_change_taken_as_resolved": "17%"}}, "failed": {"Tauc gap, between like materials": "an error in a change of 29%, against a bar of 9% and 24% for predicting no change"}}, "atoms_in_the_cell": {"Ge": 42, "Se": 17, "Si": 14, "Te": 27}, "density_g_per_cm3": 4.756, "youngs_modulus_gpa": 35.334, "mean_coordination": 3.14, "mean_bond_length_angstrom": 2.517, "formation_energy_ev_per_atom": -0.015, "bulk_modulus_gpa": 24.778, "shear_modulus_gpa": 13.995, "failures": [], "structure_from_the_learned_potential": {"cubic_cell_side_angstrom": 14.278, "positions_angstrom": {"Ge": [[7.33, 11.067, 9.959], [1.27, 0.042, 0.369], [1.329, 11.705, 10.543], [0.837, 4.557, 8.556], [1.447, 3.716, 10.884], [11.007, 9.682, 7.456], [12.734, 8.171, 6.433], [11.944, 10.058, 11.246], [6.711, 1.575, 8.653], [1.086, 0.383, 7.754], [4.763, 13.055, 12.575], [2.991, 6.256, 3.248], [10.481, 3.349, 3.671], [10.716, 1.336, 0.629], [9.922, 10.135, 12.655], [3.999, 7.131, 7.574], [8.789, 1.797, 2.572], [0.883, 5.048, 2.165], [11.591, 6.546, 3.884], [9.674, 8.26, 8.965], [11.835, 1.53, 11.178], [0.615, 12.372, 6.372], [4.063, 0.202, 10.643], [6.734, 10.057, 7.759], [8.738, 0.294, 4.746], [11.351, 14.06, 13.038], [9.851, 10.485, 5.468], [5.336, 10.98, 11.388], [10.142, 8.63, 3.803], [2.598, 1.826, 3.524], [10.471, 12.788, 4.842], [14.268, 11.293, 8.55], [4.296, 9.632, 7.927], [12.897, 7.868, 10.536], [3.133, 3.528, 8.024], [12.028, 5.063, 0.095], [5.486, 5.444, 2.885], [14.013, 10.84, 12.28], [3.319, 10.233, 10.173], [11.89, 11.224, 9.104], [12.77, 2.338, 3.41], [1.698, 14.135, 10.14]], "Se": [[2.814, 2.627, 0.989], [6.399, 9.753, 0.52], [11.605, 12.965, 2.727], [10.923, 9.608, 1.776], [3.773, 7.857, 13.147], [7.301, 6.003, 4.354], [10.389, 5.239, 2.086], [8.191, 12.96, 0.376], [5.244, 14.159, 1.907], [3.488, 6.376, 9.8], [7.093, 7.634, 11.636], [5.648, 3.075, 3.383], [13.75, 6.985, 2.958], [0.852, 5.182, 12.75], [7.899, 0.867, 10.798], [10.811, 6.874, 13.079], [6.387, 9.632, 4.002]], "Si": [[5.676, 9.053, 12.764], [13.124, 0.011, 3.814], [7.692, 7.908, 1.012], [4.973, 2.101, 1.415], [7.479, 10.843, 5.614], [9.85, 8.446, 0.102], [0.563, 7.331, 11.929], [8.582, 9.232, 10.906], [6.284, 14.108, 14.125], [1.871, 9.188, 4.703], [8.613, 13.007, 10.634], [9.492, 12.514, 12.774], [2.69, 8.08, 11.131], [7.853, 7.98, 3.37]], "Te": [[10.598, 13.466, 9.124], [6.577, 13.141, 5.143], [10.93, 4.863, 5.764], [13.685, 2.393, 8.002], [7.609, 7.584, 7.584], [13.309, 12.577, 14.093], [3.256, 10.956, 5.936], [11.283, 6.204, 9.341], [2.819, 12.094, 13.918], [6.486, 5.759, 0.459], [8.731, 1.877, 6.814], [13.266, 2.204, 0.916], [5.136, 4.82, 6.946], [1.208, 13.622, 3.184], [5.307, 13.51, 8.544], [1.959, 6.854, 5.798], [0.222, 8.645, 8.439], [12.442, 13.828, 6.23], [2.914, 8.781, 2.464], [13.786, 10.098, 4.75], [0.414, 1.418, 11.868], [0.589, 3.535, 4.414], [10.374, 3.26, 13.017], [0.153, 8.836, 13.904], [3.224, 1.387, 6.592], [4.156, 2.892, 10.554], [6.506, 2.305, 13.709]]}}, "structure_relaxed_by_dft": {"cubic_cell_side_angstrom": 14.218, "positions_angstrom": {"Ge": [[7.308, 11.024, 9.906], [1.31, 14.118, 0.355], [1.29, 11.688, 10.475], [0.762, 4.606, 8.507], [1.37, 3.695, 10.799], [10.96, 9.61, 7.409], [12.681, 8.116, 6.341], [11.912, 9.983, 11.201], [6.635, 1.623, 8.689], [0.965, 0.397, 7.774], [4.782, 12.948, 12.581], [3.029, 6.242, 3.146], [10.399, 3.341, 3.62], [10.64, 1.35, 0.648], [9.877, 10.054, 12.579], [3.982, 7.12, 7.527], [8.686, 1.791, 2.547], [0.907, 5.089, 2.076], [11.542, 6.538, 3.889], [9.659, 8.169, 8.909], [11.677, 1.564, 11.118], [0.586, 12.312, 6.312], [4.027, 0.215, 10.696], [6.69, 10.019, 7.751], [8.637, 0.33, 4.731], [11.282, 14.005, 12.996], [9.761, 10.46, 5.46], [5.308, 10.899, 11.325], [10.089, 8.631, 3.79], [2.636, 1.851, 3.525], [10.371, 12.763, 4.843], [14.197, 11.221, 8.478], [4.257, 9.606, 7.911], [12.845, 7.797, 10.5], [3.081, 3.537, 7.983], [12.079, 5.016, 0.123], [5.513, 5.384, 2.861], [13.977, 10.796, 12.222], [3.264, 10.192, 10.144], [11.833, 11.148, 9.064], [12.723, 2.39, 3.398], [1.668, 14.116, 10.139]], "Se": [[2.885, 2.728, 0.954], [6.425, 9.683, 0.443], [11.54, 12.943, 2.729], [10.878, 9.614, 1.757], [3.812, 7.695, 13.075], [7.351, 5.948, 4.298], [10.363, 5.244, 2.057], [8.243, 12.854, 0.496], [5.185, 14.069, 1.912], [3.559, 6.356, 9.758], [7.088, 7.541, 11.501], [5.688, 3.034, 3.416], [13.659, 6.995, 2.894], [0.8, 5.141, 12.714], [7.875, 0.862, 10.823], [10.915, 6.874, 13.028], [6.286, 9.532, 4.013]], "Si": [[5.679, 8.944, 12.648], [13.06, 0.06, 3.813], [7.704, 7.848, 0.99], [4.989, 2.09, 1.43], [7.383, 10.791, 5.593], [9.863, 8.392, 0.093], [0.562, 7.274, 11.878], [8.555, 9.174, 10.808], [6.325, 13.967, 14.13], [1.869, 9.189, 4.657], [8.593, 12.947, 10.635], [9.45, 12.425, 12.771], [2.686, 8.021, 11.093], [7.822, 7.956, 3.349]], "Te": [[10.62, 13.431, 9.18], [6.49, 13.119, 5.199], [10.859, 4.823, 5.751], [13.545, 2.497, 7.895], [7.603, 7.557, 7.464], [13.224, 12.492, 14.073], [3.269, 10.941, 5.912], [11.265, 6.109, 9.308], [2.867, 11.879, 13.937], [6.507, 5.702, 0.434], [8.56, 1.977, 6.771], [13.235, 2.12, 0.899], [5.099, 4.818, 6.878], [1.218, 13.611, 3.183], [5.26, 13.516, 8.536], [1.985, 6.845, 5.698], [0.241, 8.573, 8.366], [12.355, 13.766, 6.225], [2.944, 8.804, 2.433], [13.702, 10.075, 4.685], [0.276, 1.449, 11.823], [0.66, 3.596, 4.333], [10.331, 3.305, 12.988], [0.201, 8.799, 13.858], [3.088, 1.393, 6.547], [4.067, 2.905, 10.582], [6.565, 2.227, 13.692]]}}, "run_times": ["melt and quench on a learned NEP in LAMMPS, and an anneal on PET-MAD-S 1.6, 6 runs (100 atoms): 1,111 to 1,126 s each on 4 vCPUs (AMD EPYC).", "r²SCAN+rVV10 relaxation in VASP, 6 runs (100 atoms): 386 to 957 s each on 16 vCPUs (AMD EPYC, Intel Xeon).", "r²SCAN response to a field in VASP, 3 runs (100 atoms): 1,345 to 1,842 s each on 16 vCPUs (Intel Xeon).", "r²SCAN+rVV10 force constants in VASP, 3 runs (100 atoms): 483 to 786 s each on 16 vCPUs (AMD EPYC).", "r²SCAN+rVV10 elastic constants in VASP, 6 runs (100 atoms): 555 to 805 s each on 16 vCPUs (AMD EPYC, Intel Xeon).", "HSE06 levels in VASP, 4 runs (100 atoms): 135 to 186 s each on 16 vCPUs (AMD EPYC).", "r²SCAN optical spectrum in VASP, 4 runs (100 atoms): 369 to 528 s each on 16 vCPUs (AMD EPYC, Intel Xeon).", "r²SCAN response to a field in VASP, with no result: 64 s on 16 vCPUs (AMD EPYC)."]}